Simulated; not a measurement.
{"formula": "Ag2Au8Bi", "space_group": "C2/m", "property": "Mössbauer parameters", "of": {"nucleus": "197Au"}, "method": {"name": "r²SCAN", "program": "dft", "known_error": "Those of linear gold(I) were 11 to 38% too small, and those of square-planar gold(III) up to 1.9 mm/s off, most of all where the measured one is near zero."}, "notes": ["Spin–orbit coupling is left out, which can move the gradients at and beside Au and Bi. In our tests it moved some heavy elements' by next to nothing, and Bi's in Bi₂Se₃ by over half.", "Where the asymmetry is near 1, the signs and Vzz's axis say little."], "values": {"sites": {"Au1": {"isomer_shift_mm_per_s": null, "quadrupole_splitting_mm_per_s": 1.13, "Vzz_1e21_V_per_m2": 10.5, "asymmetry": 0.32, "Vzz_axis": "at 90° to its shortest bond (to Au)"}, "Au2": {"isomer_shift_mm_per_s": null, "quadrupole_splitting_mm_per_s": 0.88, "Vzz_1e21_V_per_m2": 7.27, "asymmetry": 0.96, "Vzz_axis": "along its bonds to Ag and Bi"}, "Au3": {"isomer_shift_mm_per_s": null, "quadrupole_splitting_mm_per_s": 0.8, "Vzz_1e21_V_per_m2": 7.1, "asymmetry": 0.64, "Vzz_axis": "at 83° to its shortest bond (to Au)"}}}, "structure": {"cell": {"a": 14.136, "b": 5.69, "c": 5.329, "beta": 95.71}, "sites": [["Ag", "4i", 0.3485, 0, 0.2094], ["Au", "4g", 0, 0.2575, 0], ["Au", "4i", 0.1742, 0, 0.8587], ["Au", "8j", 0.1705, 0.2546, 0.3213], ["Bi", "2c", 0, 0, 0.5]], "relaxed_in": "r²SCAN", "starting_structure": "a calculated one from the Alexandria database"}, "ground_state": {"method": "r²SCAN", "program": "dft", "energy_above_hull_meV_per_atom": 73, "magnetic_order": "none"}, "notes_on_the_results": {"notes": ["The parameters are for atoms at rest. Velocities are for the γ ray of 77.3 keV. The splitting has the sign of eQVzz, for the ground level's tabulated quadrupole moment Q of +547 mb (Stone, IAEA, INDC(NDS)-0833, 2021). A site's number counts its element's sites in the structure's order.", "At Au1 the isomer shift comes out as +0.92 mm/s.", "At Au2 the isomer shift comes out as +0.09 mm/s.", "At Au3 the isomer shift comes out as +0.52 mm/s.", "By Löwdin's projections in the DFT code, Au1's d orbitals hold 9.76 electrons, and dxy + dx²−y² − (dxz + dyz)/2 − dz² is 0.00, with z along the axis of Vzz; Au2's d orbitals hold 9.78 electrons, and dxy + dx²−y² − (dxz + dyz)/2 − dz² is +0.01, with z along the axis of Vzz; Au3's d orbitals hold 9.76 electrons, and dxy + dx²−y² − (dxz + dyz)/2 − dz² is −0.01, with z along the axis of Vzz. These counts move charge from anions to cations, so they compare only between sites with like neighbours, and to about 0.03 electron. A positive imbalance makes Vzz more positive, but uneven p orbitals, which aren't counted, often outweigh it.", "The isomer shift is against a source in Pt, from the density at the nucleus by a straight line that is fitted to the measured shifts of 12 sites. It misses those by nearly a fifth of their range, so the shift isn't given as a value."]}, "run_times": {"this_property": ["r²SCAN single point with electric field gradients (11 atoms, 900 k-points): 39 s on 16 vCPUs (Intel Xeon).", "r²SCAN single point with electric field gradients on a coarser k-mesh as a check (11 atoms, 448 k-points): 53 s on 4 vCPUs (Intel Xeon).", "r²SCAN single point (11 atoms, 448 k-points): 24 s on 16 vCPUs (Intel Xeon).", "Together these used 20 vCPU-minutes."]}}